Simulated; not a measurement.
{"formula": "Ca3InSb3", "space_group": "Pnma", "property": "refractive index and optical absorption", "method": {"name": "r²SCAN+rVV10 by independent particles, moved to HSE06's gap, without excitons, local fields, phonons or spin–orbit coupling", "program": "dft", "known_error": "In our tests on 54 crystals with direct gaps over 1.2 eV, it missed the refractive index measured below the gap by 3% on average, while Abbe numbers were about a quarter too high, and absorption near the edge was often only half the measured."}, "notes": ["If p, d or f levels of Sb form a band edge, spin–orbit coupling mixes them, which can brighten a weak or forbidden transition, though not one that parity forbids, and can shrink the spread between polarisations.", "The remaining notes are on the crystal's structure and ground state.", "The ground state's band edges weren't searched for again with spin–orbit coupling, so its gap with that may be too wide. The ground state's two gaps alone don't show whether spin–orbit coupling has inverted the bands.", "With spin–orbit coupling a gap in r²SCAN+rVV10 is usually too narrow, unless the bands are inverted, so it needn't be nearer the real one than the gap without."], "caution": "Some of these results are doubtful; see the notes after them.", "structure": {"cell": {"a": 13.027, "b": 4.551, "c": 14.408}, "sites": [["Ca", "4c", 0.0558, 0.25, 0.1129], ["Ca", "4c", 0.2713, 0.25, 0.2817], ["Ca", "4c", 0.3447, 0.25, 0.0012], ["In", "4c", 0.0629, 0.25, 0.7009], ["Sb", "4c", 0.0487, 0.25, 0.3614], ["Sb", "4c", 0.115, 0.25, 0.8946], ["Sb", "4c", 0.2644, 0.25, 0.6204]], "relaxed_in": "r²SCAN+rVV10", "starting_structure": "a guess, made by putting other elements into another crystal's structure, and relaxing or resizing it with learned potentials"}, "values": {"refractive_index_at_long_wavelengths": 3.39, "electronic_permittivity": 11.5, "refractive_index_at_589_nm": 4.36, "refractive_index_at_589_nm_by_polarisation": {"along a": 4.31, "along b": 4.57, "along c": 4.23}, "birefringence_at_long_wavelengths": 0.146, "birefringence_at_589_nm": 0.337, "abbe_number": null, "onset_of_direct_absorption_at_1_per_μm_eV": 1.2, "onset_above_band_gap_eV": 0.59, "onset_of_direct_absorption_at_10_per_μm_eV": 1.84, "direct_absorption_at_589_nm_per_μm": 20, "efficiency_of_an_ideal_solar_cell_0.5_μm_thick_by_direct_absorption_percent": 12.6}, "ground_state": {"method": "r²SCAN+rVV10", "program": "dft", "energy_above_hull_meV_per_atom": 0, "magnetic_order": "none"}, "notes_on_the_results": {"notes": ["Every transition is moved up by 0.18 eV, which makes the least direct gap 0.61 eV, as in HSE06. That is also its band gap.", "The transition across r²SCAN+rVV10's least direct gap, at Γ, is forbidden or nearly so: its Kane energy 2|p|²/m is under 0.01 eV. The first transition at that point whose mean Kane energy is 1 eV or more lies 0.42 eV higher.", "Direct absorption that is under 1 per μm, but can still matter in a thick piece, begins at the least direct gap of 0.61 eV.", "Some polarisation reaches 1 per μm at 1.09 eV, and at 1.40 eV all of them do, a spread of 0.30 eV. By axis, it is first reached at 1.30 eV along a, 1.11 eV along b and 1.09 eV along c.", "Up to 8 eV, the mean ε₂, smoothed by 0.1 eV, has a peak of 20 at 3.1 eV.", "Light of 589 nm lies above the direct gap, so the index there is the real part of a complex one, which we haven't tested and which can change fast with the wavelength. The mean index rises by 0.1748 from 656 to 486 nm, for an Abbe number of 19.1, which doesn't count, since the crystal absorbs at or near those wavelengths.", "Sunlight (AM1.5G) offers 61.7 mA/cm² above the band gap of 0.61 eV, of which a film 500 nm thick on a mirror, with no reflection at its front, absorbs 40.9. With only the radiative loss of a perfect absorber with that gap, a film's efficiency would be 12.6%.", "Spin–orbit coupling, which is left out, narrows the least direct gap by 0.19 eV, and may move the onsets by as much. A solar cell's efficiency could be far from this one.", "The onsets share the error of HSE06's gap. In our tests on 27 semiconductors to which it gave under 1 eV, HSE06 missed the measured gap by 0.2 eV on average.", "The remaining notes are on the crystal's structure and ground state.", "In r²SCAN+rVV10, a gap as narrow as this crystal's is often half the real one, or less."]}, "run_times": {"this_property": ["HSE06 single point with band energies (28 atoms, 10 k-points, bands at 3 k-points): 63 s on 32 vCPUs (Intel Xeon).", "r²SCAN+rVV10 single point with independent-particle optics (28 atoms, 40 k-points, 20-point k-mesh for the optics, 385 bands, k·p interpolation between the k-points): 70 s on 16 vCPUs (AMD EPYC).", "r²SCAN+rVV10 single point with independent-particle optics (28 atoms, 40 k-points, 1 k-point for the optics, 97 empty bands): 41 s on 16 vCPUs (AMD EPYC).", "Together these used 63 vCPU-minutes."]}}